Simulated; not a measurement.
{"film": "amorphous InGaZnO₄ of low density (4.75 g/cm³)", "defect": "one added F", "series": "Added F atoms in amorphous InGaZnO₄ of low density (4.75 g/cm³), from site to site", "method": "Plane-wave PAW DFT in our DFT code, at the one k-point (¼, ¼, ¼) and at the film's own fixed lattice. r²SCAN found the structures, with the middle of a smooth cutoff at 330 eV in the searches and then at 540 eV. HSE06, DD-PBE0 and HISS are single points at those structures, at 510 eV. DD-PBE0 has 1/ε∞ = 0.337 of exact exchange, by the film's calculated ε∞, and HISS is a double range-separated hybrid. An even number of electrons was relaxed without spin, and then tested for a lower magnetic state in r²SCAN, but not in the hybrids. \"HSE06, relaxed\" is no single point, but has each structure converged again in HSE06. At each charge DFT relaxed starting structures about the site. Where a first round of those gave a form of the wanted sort, with an even number of electrons, a learned potential proposed more. The lowest form of that sort was taken, which needn't be the lowest in the cell. Where hops were searched, it then settled, step by step, into any lower minimum that it reaches with its charge kept, either over less than 0.2 eV or, if that minimum is no hop away, by a way no higher than its lowest hop. The film wasn't annealed about it. Only the ion F⁻ was searched, between the film's atoms or in the place of an O that it pushes out. The first starts lay within about 3.5 Å of the chosen O, and were followed wherever they relaxed to. A formation energy has the Fermi level at the same method's conduction edge, counts F from ½F₂ at rest, and has Kumagai and Oba's correction for a charge's images. The edges are from a 2×2×2 mesh through Γ. Electrons that spread over more than a quarter of the atoms are the band's, and give no value. Atoms' charges and spins, lengths and harmonic wavenumbers are r²SCAN's, the last with all but the defect's own atoms held. A free energy adds the ideal gases, those atoms' modes and an O₂'s spin states, less the chosen O's three modes for each O of the film that those atoms include or replace, and no other change in the film's vibrations or edges. To see whether the glass itself had relaxed, each of r²SCAN's forms was undone and relaxed, which can miss a gain. A form one hop away wasn't, and may include one. It's the end of a hop that was recorded, and others may end lower. In, Ga and Zn count as bonded to O, F or N within 2.65, 2.35 and 2.5 Å, and to Cl within 0.35 more. Two anions are bonded within 2.1 Å, or 2.3 with Cl. A metal's count of O leaves out an added O₂. Its bond to O is broken or made if it passes that length by 0.15 Å on both sides. Coordinates are in Å from the middle of the defect's anions, or from the O that has most of a lone hole, as are a form's distances to the chosen site and to other forms. The film's change leaves out any atom that is added or taken out, with its bonds.", "film's_making": "The film is modelled by 8 cubic, periodic and stoichiometric cells of 168 atoms, with no surface and no hydrogen of their own. A learned potential cooled each from a melt, at 10 K/ps from 1,900 to 700 K, in a swollen box that it then released, which left it less dense, with wider voids. r²SCAN relaxed the cells to zero pressure, though a cube keeps a shear stress of about 1 GPa, and aged them: it put a vacancy (neutral, and +2) or a proton at each O, or a hydride beside each metal atom, relaxed, undid that and relaxed again, and kept any form that was over 0.04 eV lower with no O–O or metal–metal bond. A wider search can still find lower ones. A sputtered or ALD film isn't made so, and its structure may differ.", "known_errors": "At 30 sites of ten such defects in three compositions, r²SCAN's search was repeated with up to twice the starts and other random shakes. Of their 55 forms, 51 kept their energy within 0.05 eV. The other four differed by 0.3 to 0.5 eV (20 to 35% of r²SCAN's mean gap), two each way, so a search can miss a lower form. In cells four times as large, relaxed again in r²SCAN at the lower cutoff and with no new search, 55 formation energies moved by 0.13 eV, and 39 levels by 0.12 (root mean squares; both about 9% of that gap). Those of charged added O, of two holes and of two trapped electrons moved by up to 0.5. At the same structures, 16 r²SCAN levels differed in VASP by 0.04 eV, and 47 formation energies by 0.08 (root mean squares; 3 and 6% of that gap).", "lab_check": "No energy or level of this defect in an amorphous film was compared with a measurement, so those and their trends with composition are unchecked. In crystals, the enthalpies of making ZnF₂ and GaF₃ from their metals' oxides and F₂, with O₂ given off, were compared with measured ones, at 298 K and with r²SCAN's harmonic modes. HSE06's were 2.5% off (0.05 eV for each F; a root mean square), within our bar of 0.2 eV, r²SCAN's and DD-PBE0's 3%, and HISS's 6%. HSE06's gap of amorphous InGaZnO₄ is 21% under measured ones, and DD-PBE0's and HISS's are 8 to 9% over.", "cell": {"atoms": "In24 Ga24 Zn24 O96", "side_Å": 13.98, "film's_density_g/cm³": 4.75}, "site": "cell 8, site 99, an O that was chosen at random, apart from its cell's others", "cell's_gap_eV": {"r²SCAN": 1.48, "HSE06": 2.58, "DD-PBE0": 4.12, "HISS": 3.45, "HSE06, relaxed": 2.63}, "calculated_static_permittivity_in_the_correction": 8.0, "charges": [{"charge": "−1", "starting_structures": "45", "it_is": "a fluoride ion", "its_anions": [{"atom": "F", "its_metals_(and_how_many_O_each_has)": "Zn at 2.00 Å (3 O), Zn at 2.07 Å (3 O)", "Bader_charge_e": -0.81}], "from_the_chosen_site_Å": 5.13, "film's_change": {"furthest_move": "O by 0.67 Å", "move_over_0.5_Å": "1 O and 2 Zn", "bonds_broken": "1 Zn–O"}, "atoms_within_3.5_Å_xyz": "F 0.00 0.00 0.00; Zn 1.33 -1.30 -0.71; Zn -0.62 1.45 -1.33; In -0.19 0.42 2.71; O -2.65 -0.61 0.48; O 0.68 2.06 1.80; In -1.54 -2.34 0.83; O -1.47 0.30 -2.54; O 0.41 -2.94 0.22; O 2.75 -1.08 0.54; O -0.49 -1.65 2.49; Zn -2.60 -0.75 -1.45; O -2.04 2.36 -0.13; O 1.26 -1.30 -2.57; O 0.65 2.80 -1.37; Ga -2.88 1.12 1.05; Zn 1.25 -2.35 2.08; Ga -0.16 -0.56 -3.42", "its_own_atoms'_wavenumbers_cm⁻¹": [356, 244, 189], "formation_energy_eV": {"r²SCAN": -3.34, "HSE06": -3.32, "DD-PBE0": -4.0, "HISS": -3.85, "HSE06, relaxed": -3.35}, "of_which_the_images'_correction_in_r²SCAN_eV": 0.17, "to_add_for_a_free_energy_eV": {"against": "1 bar of F₂", "100 °C": 0.32}}], "note_on_the_runs": "A run of rough relaxations has up to four, with the time of all and the steps of the longest.", "run_times": ["rough r²SCAN relaxations of a search, in our DFT code, 13 runs (168 to 169 atoms): 361 to 2,053 s each on 4 vCPUs (AMD EPYC, Intel Xeon).", "relaxations with a learned potential, and not DFT (169 atoms): 8 s on one shared H100.", "r²SCAN relaxation and single point, in our DFT code, 2 runs (168 to 169 atoms): 263 to 627 s each on 8 vCPUs (AMD EPYC, Intel Xeon).", "single points in HSE06, DD-PBE0, HISS, with the search for lower states, in our DFT code (169 atoms): 43 s on one H100.", "HSE06 relaxation and single point, in our DFT code (169 atoms): 28 s on one H100.", "r²SCAN force constants by finite differences, in our DFT code, 2 runs (168 to 169 atoms): 322 to 781 s each on 8 vCPUs (Intel Xeon).", "the molecule F₂ in each method, with its modes, in our DFT code (2 atoms): 210 s on 8 vCPUs (Intel Xeon).", "rough r²SCAN relaxations of a search, in our DFT code (168 atoms): 61 s on 8 vCPUs (AMD EPYC).", "single points in HSE06, DD-PBE0, HISS, with the search for lower states, in our DFT code (168 atoms): 52 s on one H200.", "HSE06 relaxation and single point, in our DFT code (168 atoms): 23 s on one H200.", "single points in r²SCAN, HSE06, DD-PBE0, HISS, with the search for lower states, in our DFT code (168 atoms): 151 s on one H200.", "single points in HSE06, with the search for lower states, in our DFT code (168 atoms): 49 s on one H200."]}